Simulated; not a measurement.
{"material": "LaAl₀.₇₅Sc₀.₂₅O₃/Ba₀.₅Pb₀.₅TiO₃ on SrTiO₃(001)", "family": "junctions of perovskite oxides", "design": {"substrate": "SrTiO3", "face": "001", "first": "LaAl0.75Sc0.25O3", "second": "Ba0.5Pb0.5TiO3"}, "junction": "LaAl₀.₇₅Sc₀.₂₅O₃/Ba₀.₅Pb₀.₅TiO₃ on SrTiO₃(001)", "structure": "perovskite", "substrate": "SrTiO₃", "face": "(001)", "method": {"program": "dft", "version": "0.2.0 for most permittivities and relaxations of superlattices", "settings": "PAW at 520 eV. Each layer is relaxed in r²SCAN as a strained bulk crystal. Its band edges are those of a dielectric-dependent hybrid, which is PBE0 with its share of exact exchange set once to the inverse of the layer's electronic permittivity in r²SCAN. r²SCAN adds the shifts from a finer k-mesh and from spin–orbit coupling. The potentials at the atoms of an r²SCAN superlattice line up the two layers, whose middles are held while the interfaces relax, and the barriers are the mean of its two interfaces'."}, "check_against_measurements": {"summary": "The barrier for holes was compared with five measured junctions (Schafranek et al., 2011; Treske et al., 2015; Baniecki et al., 2017; Kim et al., 2019; Hoffmann et al., 2026), which are too few for a verdict. Two of the five are photoemission values that their authors think 0.3 and 0.4 eV too small, and two more junctions were left out since laboratories disagree. Its mean error was 0.58 eV in a value, more than the measured values' mean size of 0.34 eV, and 0.43 eV in a change between two junctions, which beats predicting no change (0.73 eV) only through one of the five. Two barriers calculated as 1.1 eV were measured as 0.16 and 0.30 eV, and one calculated as −0.54 eV as 0.15 eV. HSE06, which hadn't been chosen beforehand, did better on the same five, with 0.37 eV in a value and 0.16 eV in a change. The barrier for electrons did worse than predicting no change, with a mean error of 1.2 eV on six junctions, whose values were derived from valence offsets and gaps, or from tunnelling fits that their authors call underestimates (Kim et al., 2017 and 2019; Cho et al., 2021). Alloys and the gaps are unchecked.", "properties": {"barrier for holes": {"bar": "missed, with too few cases, an error in a change of 0.43 eV, against a bar of 0.35 and 0.73 for predicting no change, and an error in a value of 0.58 eV, against a bar of 0.17", "least_change_taken_as_resolved": "0.75 eV"}}, "failed": {"barrier for electrons": "an error in a change of 0.83 eV, against a bar of 0.13 and 0.27 for predicting no change"}}, "warnings": "An alloy is one small ordered cell, the interfaces are undoped, and the atoms don't vibrate. Whether a layer could be grown, or would relax its strain, separate or take another structure, is untested. Each bulk layer keeps a centre of inversion, so a ferroelectric is calculated unpolarised. The superlattice's free planes can polarise. In five junctions with a titanate, barring their moves in the plane changed the r²SCAN line-up by up to 0.05 eV. Relaxed in the DFT code's r²SCAN, eleven alloys' lattice constants lay from 0.1% below to 0.8% above the interpolated ones, so an alloy's strains can be out by that much. Two B cations in equal amounts are in rock-salt order, whose gap may be far from a random alloy's. The layers share an AO plane at one interface and a BO₂ plane at the other, and the barriers are the mean of the two. Those planes leave no charge even where the cations' valences differ, so any electron gas is left out.", "definitions": "The barrier for electrons is the second layer's conduction edge less the first's, and that for holes is the first's valence edge less the second's. Of the four methods, the last is the result, and the only one that the check against measurements speaks of. The substrate only sets the lattice in the plane. Strain is positive under tension, against a lattice that in an alloy is interpolated linearly between calculated ones.", "barriers_from_the_first_layer_into_the_second_eV": {"r²SCAN": {"electrons": -2.406, "holes": -0.421}, "HSE06": {"electrons": -2.304, "holes": -0.75}, "dielectric-dependent hybrid": {"electrons": -2.561, "holes": -1.05}, "that hybrid with spin–orbit coupling": {"electrons": -2.591, "holes": -1.059}}, "calculated_alignment": "straddling (type I)", "layers": [{"material": "LaAl₀.₇₅Sc₀.₂₅O₃", "is_an_ordered_model_of_an_alloy": true, "strains_along_the_cell_vectors_in_the_plane_percent": [1.26, 1.26], "principal_strains_in_the_plane_percent": [1.26, 1.26], "strain_along_the_growth_percent": -0.69, "mean_bonds_A": {"Al–O": 1.93, "Sc–O": 2.064}, "mean_B_O_B_angles_degrees": {"in the plane": 162.9, "across the plane": 162.8}, "electronic_permittivity_r2scan": 4.47, "share_of_exact_exchange": 0.223, "orbitals_of_the_edges_r2scan": {"valence": {"O 2p": 0.933, "La 5p": 0.009, "La 5d": 0.043, "La 4f": 0.01}, "conduction": {"O 2s": 0.04, "O 2p": 0.048, "La 5d": 0.674, "La 4f": 0.231}}, "gap_eV": {"r²SCAN": 4.583, "HSE06": 5.605, "dielectric-dependent hybrid": 6.112, "that hybrid with spin–orbit coupling": 6.115}, "structure_before_relaxing_A": {"symbols": ["O", "O", "O", "O", "O", "O", "O", "O", "O", "O", "O", "O", "Al", "Al", "Al", "Sc", "La", "La", "La", "La"], "cell": [[5.524, 0.0, 0.0], [0.0, 5.524, 0.0], [0.0, 0.0, 7.657034]], "positions": [[1.2429, 1.5191, -0.191414], [4.0049, 1.2429, 0.191414], [1.5191, 4.2811, -0.191414], [4.2811, 4.0049, 0.191414], [0.276217, 0.0, 1.914259], [2.485783, 2.762, 1.914259], [1.2429, 1.5191, 4.019931], [4.0049, 1.2429, 3.637103], [1.5191, 4.2811, 4.019931], [4.2811, 4.0049, 3.637103], [-0.276217, 0.0, 5.742776], [3.038217, 2.762, 5.742776], [0.0, 0.0, 0.0], [2.762, 2.762, 0.0], [0.0, 0.0, 3.828517], [2.762, 2.762, 3.828517], [2.762, 0.0, 1.914259], [0.0, 2.762, 1.914259], [2.762, 0.0, 5.742776], [0.0, 2.762, 5.742776]]}, "structure_after_relaxing_A": {"symbols": ["O", "O", "O", "O", "O", "O", "O", "O", "O", "O", "O", "O", "Al", "Al", "Al", "Sc", "La", "La", "La", "La"], "cell": [[5.524, 0.0, 0.0], [0.0, 5.524, 0.0], [0.006828, 0.05521, 7.661596]], "positions": [[1.436899, 1.37551, 7.432902], [4.204449, 1.430508, 0.164171], [1.326379, 4.148702, 7.497425], [4.093929, 4.2037, 0.228694], [0.289424, 0.081759, 1.887525], [2.48357, 2.732942, 1.811436], [1.093432, 1.576587, 4.044787], [3.983291, 1.118242, 3.65869], [1.547537, 4.460969, 4.002906], [4.437396, 4.002623, 3.616809], [5.241404, -0.026548, 5.774071], [3.047258, 2.846269, 5.85016], [0.0, -0.0, 0.0], [2.762, 2.762, -0.0], [0.003414, 0.027605, 3.830798], [2.765414, 2.789605, 3.830798], [2.757638, -0.008678, 1.867897], [0.008068, 2.724718, 1.86314], [2.77319, 0.063889, 5.793699], [-0.00124, 2.854493, 5.798457]]}}, {"material": "Ba₀.₅Pb₀.₅TiO₃", "is_an_ordered_model_of_an_alloy": true, "strains_along_the_cell_vectors_in_the_plane_percent": [-1.46, -1.46], "principal_strains_in_the_plane_percent": [-1.46, -1.46], "strain_along_the_growth_percent": 1.21, "mean_bonds_A": {"Ti–O": 1.971}, "mean_B_O_B_angles_degrees": {"in the plane": 179.4, "across the plane": 180.0}, "electronic_permittivity_r2scan": 6.72, "share_of_exact_exchange": 0.149, "orbitals_of_the_edges_r2scan": {"valence": {"O 2p": 0.739, "Pb 6s": 0.26}, "conduction": {"Ti 3d": 0.998}}, "gap_eV": {"r²SCAN": 1.756, "HSE06": 2.552, "dielectric-dependent hybrid": 2.501, "that hybrid with spin–orbit coupling": 2.465}, "structure_before_relaxing_A": {"symbols": ["O", "O", "O", "O", "O", "O", "O", "O", "O", "O", "O", "O", "Ti", "Ti", "Ti", "Ti", "Ba", "Pb", "Ba", "Pb"], "cell": [[5.524, 0.0, 0.0], [0.0, 5.524, 0.0], [0.0, 0.0, 7.999412]], "positions": [[1.2429, 1.5191, -0.199962], [4.0049, 1.2429, 0.199962], [1.5191, 4.2811, -0.199962], [4.2811, 4.0049, 0.199962], [0.276232, 0.0, 1.999853], [2.485768, 2.762, 1.999853], [1.2429, 1.5191, 4.199668], [4.0049, 1.2429, 3.799744], [1.5191, 4.2811, 4.199668], [4.2811, 4.0049, 3.799744], [-0.276232, 0.0, 5.999559], [3.038232, 2.762, 5.999559], [0.0, 0.0, 0.0], [2.762, 2.762, 0.0], [0.0, 0.0, 3.999706], [2.762, 2.762, 3.999706], [2.762, 0.0, 1.999853], [0.0, 2.762, 1.999853], [2.762, 0.0, 5.999559], [0.0, 2.762, 5.999559]]}, "structure_after_relaxing_A": {"symbols": ["O", "O", "O", "O", "O", "O", "O", "O", "O", "O", "O", "O", "Ti", "Ti", "Ti", "Ti", "Ba", "Pb", "Ba", "Pb"], "cell": [[5.524, 0.0, 0.0], [0.0, 5.524, 0.0], [0.0, 0.0, 8.024767]], "positions": [[1.37416, 1.387846, 8.024655], [4.149729, 1.387726, 0.000211], [1.374271, 4.136274, 8.024557], [4.14984, 4.136154, 0.000113], [0.000248, -8.2e-05, 2.006192], [2.761633, 2.762015, 2.006192], [1.37416, 1.387846, 4.012496], [4.149729, 1.387726, 4.012173], [1.374271, 4.136274, 4.012594], [4.14984, 4.136154, 4.012271], [5.523752, 8.2e-05, 6.018575], [2.762367, 2.761985, 6.018575], [-0.0, 0.0, 0.0], [2.762, 2.762, 0.0], [-0.0, 0.0, 4.012384], [2.762, 2.762, 4.012384], [2.762056, -6e-06, 2.006192], [0.000102, 2.761954, 2.006192], [2.761944, 6e-06, 6.018575], [-0.000102, 2.762046, 6.018575]]}}], "superlattice": {"thicknesses_A": {"Ba₀.₅Pb₀.₅TiO₃": 22.1, "LaAl₀.₇₅Sc₀.₂₅O₃": 24.9}, "atoms_held": [1, 3, 6, 8, 11, 14, 17, 20, 23, 26, 29, 31, 34, 36, 39, 42, 45, 48, 51, 53, 56, 59, 63, 66, 70, 73, 76, 79, 82, 85, 89, 92, 95, 98, 102, 105, 108, 111, 115, 118], "structure_before_relaxing_A": {"symbols": ["O", "O", "O", "O", "O", "O", "O", "O", "O", "O", "O", "O", "O", "O", "O", "O", "O", "O", "O", "O", "O", "O", "O", "O", "O", "O", "O", "O", "O", "O", "O", "O", "O", "Ti", "Ti", "Ti", "Ti", "Ti", "Ti", "Ti", "Ti", "Ti", "Ti", "Ti", "Ba", "Ba", "Ba", "Pb", "Pb", "Pb", "Ba", "Ba", "Pb", "Pb", "Pb", "O", "O", "O", "O", "O", "O", "O", "O", "O", "O", "O", "O", "O", "O", "O", "O", "O", "O", "O", "O", "O", "O", "O", "O", "O", "O", "O", "O", "O", "O", "O", "O", "O", "O", "O", "O", "O", "O", "O", "Al", "Al", "Al", "Al", "Al", "Al", "Al", "Al", "Al", "Al", "Sc", "Sc", "Sc", "La", "La", "La", "La", "La", "La", "La", "La", "La", "La", "La", "La", "La"], "cell": [[5.524, 0.0, 0.0], [0.0, 5.524, 0.0], [0.022191, 0.179432, 46.968296]], "positions": [[1.396351, 1.567278, 46.968184], [1.37416, 1.387846, 8.024655], [1.37416, 1.387846, 16.049422], [4.149729, 1.387726, 8.024978], [4.149729, 1.387726, 16.049745], [1.396462, 4.315706, 46.968086], [1.374271, 4.136274, 8.024557], [1.374271, 4.136274, 16.049324], [4.14984, 4.136154, 8.02488], [4.14984, 4.136154, 16.049647], [5.524248, 5.523918, 2.006192], [5.524248, 5.523918, 10.030959], [5.524248, 5.523918, 18.055726], [2.761633, 2.762015, 2.006192], [2.761633, 2.762015, 10.030959], [2.761633, 2.762015, 18.055726], [1.37416, 1.387846, 4.012496], [1.37416, 1.387846, 12.037263], [1.37416, 1.387846, 20.06203], [4.149729, 1.387726, 4.012173], [4.149729, 1.387726, 12.03694], [4.149729, 1.387726, 20.061707], [1.374271, 4.136274, 4.012594], [1.374271, 4.136274, 12.037361], [1.374271, 4.136274, 20.062128], [4.14984, 4.136154, 4.012271], [4.14984, 4.136154, 12.037038], [4.14984, 4.136154, 20.061805], [5.523752, 5.524082, 6.018575], [5.523752, 5.524082, 14.043342], [2.762367, 2.761985, 6.018575], [2.762367, 2.761985, 14.043342], [2.762367, 2.761985, 22.068109], [0.0, 0.0, -0.0], [5.524, 5.524, 8.024767], [5.524, 5.524, 16.049534], [2.762, 2.762, 8.024767], [2.762, 2.762, 16.049534], [5.524, 5.524, 4.012384], [5.524, 5.524, 12.037151], [5.524, 5.524, 20.061918], [2.762, 2.762, 4.012384], [2.762, 2.762, 12.037151], [2.762, 2.762, 20.061918], [2.762056, 5.523994, 2.006192], [2.762056, 5.523994, 10.030959], [2.762056, 5.523994, 18.055726], [5.524102, 2.761954, 2.006192], [5.524102, 2.761954, 10.030959], [5.524102, 2.761954, 18.055726], [2.761944, 5.524006, 6.018575], [2.761944, 5.524006, 14.043342], [5.523898, 2.762046, 6.018575], [5.523898, 2.762046, 14.043342], [5.523898, 2.762046, 22.068109], [1.431778, 1.334102, 23.754814], [1.438606, 1.389312, 31.41641], [1.445434, 1.444522, 39.078006], [4.206156, 1.44431, 24.147679], [4.212984, 1.49952, 31.809275], [4.219812, 1.55473, 39.470871], [4.204449, 1.430508, 0.164171], [1.321258, 4.107294, 23.819337], [1.328086, 4.162504, 31.480933], [1.334914, 4.217714, 39.142529], [4.095636, 4.217502, 24.212202], [4.102464, 4.272712, 31.873798], [4.109292, 4.327922, 39.535394], [4.093929, 4.2037, 0.228694], [0.291131, 5.619561, 25.871033], [0.297959, 0.150771, 33.532629], [0.304787, 0.205981, 41.194225], [2.485277, 2.746744, 25.794944], [2.492105, 2.801954, 33.45654], [2.498933, 2.857164, 41.118136], [1.095139, 1.590389, 28.028295], [1.101967, 1.645599, 35.689891], [1.108795, 1.700809, 43.351487], [3.984998, 1.132044, 27.642198], [3.991826, 1.187254, 35.303794], [3.998654, 1.242464, 42.96539], [1.549244, 4.474771, 27.986414], [1.556072, 4.529981, 35.64801], [1.5629, 4.585191, 43.309606], [4.439103, 4.016425, 27.600317], [4.445931, 4.071635, 35.261913], [4.452759, 4.126845, 42.923509], [5.236283, 5.456044, 22.095983], [5.243111, 5.511254, 29.757579], [5.249939, 5.566464, 37.419175], [5.256767, 5.621674, 45.080771], [3.048965, 2.860071, 29.833668], [3.055793, 2.915281, 37.495264], [3.062621, 2.970491, 45.15686], [5.525707, 5.537802, 23.983508], [5.532535, 5.593012, 31.645104], [5.539363, 5.648222, 39.3067], [2.763707, 2.775802, 23.983508], [2.770535, 2.831012, 31.645104], [2.777363, 2.886222, 39.3067], [2.762, 2.762, -0.0], [5.529121, 5.565407, 27.814306], [5.535949, 5.620617, 35.475902], [5.542777, 5.675827, 43.137498], [2.767121, 2.803407, 27.814306], [2.773949, 2.858617, 35.475902], [2.780777, 2.913827, 43.137498], [2.759345, 5.529124, 25.851405], [2.766173, 5.584334, 33.513001], [2.773001, 5.639544, 41.174597], [5.533775, 2.73852, 25.846648], [0.016603, 2.79373, 33.508244], [0.023431, 2.84894, 41.16984], [2.768069, 5.546481, 22.115611], [2.774897, 5.601691, 29.777207], [2.781725, 5.656901, 37.438803], [2.788553, 0.188111, 45.100399], [5.524467, 2.868295, 29.781965], [5.531295, 2.923505, 37.443561], [5.538123, 2.978715, 45.105157]]}, "structure_after_relaxing_A": {"symbols": ["O", "O", "O", "O", "O", "O", "O", "O", "O", "O", "O", "O", "O", "O", "O", "O", "O", "O", "O", "O", "O", "O", "O", "O", "O", "O", "O", "O", "O", "O", "O", "O", "O", "Ti", "Ti", "Ti", "Ti", "Ti", "Ti", "Ti", "Ti", "Ti", "Ti", "Ti", "Ba", "Ba", "Ba", "Pb", "Pb", "Pb", "Ba", "Ba", "Pb", "Pb", "Pb", "O", "O", "O", "O", "O", "O", "O", "O", "O", "O", "O", "O", "O", "O", "O", "O", "O", "O", "O", "O", "O", "O", "O", "O", "O", "O", "O", "O", "O", "O", "O", "O", "O", "O", "O", "O", "O", "O", "O", "Al", "Al", "Al", "Al", "Al", "Al", "Al", "Al", "Al", "Al", "Sc", "Sc", "Sc", "La", "La", "La", "La", "La", "La", "La", "La", "La", "La", "La", "La", "La"], "cell": [[5.524, 0.0, 0.0], [0.0, 5.524, 0.0], [0.022191, 0.179432, 46.968296]], "positions": [[1.463592, 1.528576, 46.82497], [1.37416, 1.387846, 8.024655], [1.375988, 1.388682, 16.046042], [4.149729, 1.387726, 8.024978], [4.154405, 1.397978, 16.077272], [1.398811, 4.277001, 46.849228], [1.374271, 4.136274, 8.024557], [1.366456, 4.131068, 16.058196], [4.14984, 4.136154, 8.02488], [4.147506, 4.138111, 16.08645], [5.573191, 5.527922, 2.016807], [5.524248, 5.523918, 10.030959], [5.561311, 5.548936, 18.068577], [2.696974, 2.753554, 2.002787], [2.761633, 2.762015, 10.030959], [2.695767, 2.754723, 18.077175], [1.364266, 1.391597, 4.033975], [1.37416, 1.387846, 12.037263], [1.37505, 1.392768, 20.211925], [4.145633, 1.384921, 3.988431], [4.149729, 1.387726, 12.03694], [4.072165, 1.30983, 20.102555], [1.373825, 4.142305, 4.029494], [1.374271, 4.136274, 12.037361], [1.466155, 4.228607, 20.200946], [4.152569, 4.132964, 3.986584], [4.14984, 4.136154, 12.037038], [4.186436, 4.107987, 20.019716], [5.512424, 5.523795, 6.017053], [5.523752, 5.524082, 14.043342], [2.776832, 2.761824, 6.027825], [2.762367, 2.761985, 14.043342], [2.885447, 2.83184, 22.051127], [-0.024855, -0.003406, 0.058046], [5.524, 5.524, 8.024767], [5.528164, 5.527618, 16.076944], [2.762, 2.762, 8.024767], [2.758773, 2.761999, 16.06618], [5.524915, 5.520529, 4.03548], [5.524, 5.524, 12.037151], [5.52906, 5.525331, 20.135871], [2.747933, 2.758961, 3.964411], [2.762, 2.762, 12.037151], [2.799766, 2.768769, 20.118627], [2.75852, 5.52347, 2.004671], [2.762056, 5.523994, 10.030959], [2.768, 5.524726, 18.083338], [5.507979, 2.756589, 2.062862], [5.524102, 2.761954, 10.030959], [5.546693, 2.763151, 18.018872], [2.760498, 5.523082, 6.017671], [2.761944, 5.524006, 14.043342], [5.51192, 2.759091, 6.03718], [5.523898, 2.762046, 14.043342], [5.571545, 2.762282, 22.137176], [1.493571, 1.284968, 23.785139], [1.438606, 1.389312, 31.41641], [1.456574, 1.435168, 39.089771], [4.201351, 1.440241, 24.061305], [4.212984, 1.49952, 31.809275], [4.234368, 1.569308, 39.465888], [4.199534, 1.435168, 0.054716], [1.337579, 4.116947, 23.871789], [1.328086, 4.162504, 31.480933], [1.326301, 4.209297, 39.149625], [4.071991, 4.245538, 24.114466], [4.102464, 4.272712, 31.873798], [4.09863, 4.341971, 39.528616], [4.111104, 4.165717, 0.063783], [0.234364, 5.636144, 25.85263], [0.297959, 0.150771, 33.532629], [0.28399, 0.19668, 41.192459], [2.541335, 2.73663, 25.768861], [2.492105, 2.801954, 33.45654], [2.519716, 2.85945, 41.121445], [1.073739, 1.608989, 27.988395], [1.101967, 1.645599, 35.689891], [1.082619, 1.732482, 43.316883], [3.956089, 1.104915, 27.660226], [3.991826, 1.187254, 35.303794], [3.981691, 1.217778, 42.992389], [1.564821, 4.49314, 27.943901], [1.556072, 4.529981, 35.64801], [1.605024, 4.623192, 43.281722], [4.464889, 3.989725, 27.588315], [4.445931, 4.071635, 35.261913], [4.485307, 4.10642, 42.97056], [5.362875, 5.496393, 22.053352], [5.255449, 5.505525, 29.748885], [5.249939, 5.566464, 37.419175], [5.349761, 5.641856, 45.053375], [3.039684, 2.865899, 29.824523], [3.055793, 2.915281, 37.495264], [2.985881, 2.931919, 45.164614], [5.544709, 5.534028, 23.975097], [5.532535, 5.593012, 31.645104], [5.535704, 5.650006, 39.304173], [2.764818, 2.77108, 23.935596], [2.770535, 2.831012, 31.645104], [2.783964, 2.889592, 39.308334], [2.776898, 2.7627, 0.063625], [5.521006, 5.566358, 27.799615], [5.535949, 5.620617, 35.475902], [5.55762, 5.679096, 43.110337], [2.771812, 2.802762, 27.794709], [2.773949, 2.858617, 35.475902], [2.782681, 2.915439, 43.148803], [2.754345, 5.536099, 25.827264], [2.766173, 5.584334, 33.513001], [2.772106, 5.647756, 41.172614], [5.542211, 2.745334, 25.800897], [0.016603, 2.79373, 33.508244], [0.032222, 2.858071, 41.174316], [2.788807, 5.515235, 22.114082], [2.773288, 5.601237, 29.768663], [2.781725, 5.656901, 37.438803], [2.792709, 0.192845, 45.108879], [5.524216, 2.86919, 29.769471], [5.531295, 2.923505, 37.443561], [5.536172, 2.967682, 45.142343]]}}, "run_times": ["r²SCAN relaxation of a strained layer in the DFT code, 4 runs (20 atoms): 26 to 68 s each on 16 vCPUs (AMD EPYC, Intel Xeon).", "r²SCAN bands and permittivity of a strained layer in the DFT code, 2 runs (20 atoms): 89 to 205 s each on 16 vCPUs (AMD EPYC, Intel Xeon).", "r²SCAN, HSE06, dielectric-dependent hybrid and spin–orbit levels of a strained layer in the DFT code, 2 runs (20 atoms): 130 to 240 s each on 16 vCPUs (AMD EPYC, Intel Xeon).", "r²SCAN relaxation of the superlattice (120 atoms): 270 s on 16 vCPUs (Intel Xeon)."]}